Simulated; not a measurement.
{"material": "amorphous SiO₂/largely crystalline HfO₂ with an oxide layer of 75% Tb and 25% Sc", "family": "dipole layers between amorphous silica and largely crystalline hafnia", "design": {"dopant": "Sc", "codopant": "Tb", "share": 75}, "added_cations_1e14_per_cm2": {"Sc": 1.81, "Tb": 5.44}, "method": "Learned potentials made this structure. NEP89 quenched the two films, and PET-MAD relaxed them, and then, with every mass set to 25 u, melted the middle of the stack at 5000 K, held it at 3200 K for 4.5 ps, cooled it to 1400 K in 9 ps and then to 100 K, and relaxed it. r²SCAN in our DFT code at 500 eV (PAW, Γ point, dipole correction) then relaxed it for up to 12 steps, towards 0.12 eV/Å. Atoms tagged 0 stayed where the potentials put them, and those tagged 2 moved as one body. The undoped stacks' and crystalline oxides' values were calculated beforehand in our DFT code, with the same PAW files. A threshold shift is the vacuum step of a blank, which is the same stack with a layer of HfO₂, less this stack's. The learned potential is poor for open 4f shells, so it melted Y in place of Tb, and only the DFT relaxation tells the two apart. There Tb is trivalent, with its 4f electrons held in the core, so their levels are left out of the gap.", "check_against_measurements": "This method missed its check: for six elements, differences between mean shifts were 0.32 V off, where 0.25 was allowed and predicting no change gives 0.44. That supports a large change's direction, and not its size. The other quantities are unchecked. Measured with Sc alone, in other stacks: −0.05 V for a whole film of its oxide, with fixed charge taken out (Adachi et al., ECS Transactions 11(4), 157, 2007). No measured shift was compared for Tb.", "limits": "There is no silicon channel, gate metal or fixed charge, and the layer was put at the interface by hand. The potentials have no explicit long-range electrostatics. PET-MAD's energies favour large dipoles more than r²SCAN's do, so it probably exaggerates differences between layers. The slab's free faces can set its gap. The melt's height is fixed by an assumed volume for each oxide, which the added thickness mostly repeats.", "note": "This is one small glass. Its step scatters from glass to glass by 0.6 to 1.2 V, depending on the layer, so only the mean of many is a prediction. A state's shares are as our DFT code divides it among the atoms, and another division would give other shares.", "caution": "Some of these results are doubtful; see the notes after them.", "zero_of_the_shifts": "The blank only adds HfO₂ to HfO₂, which should shift nothing, yet its vacuum step lies 0.26 ± 0.05 V from that of the stack with no layer, for an unknown cause. So the zero of these shifts is unsure by about that much, and those from the blank were mostly more negative than the measured ones. This layer's mean shift is negative from the blank and positive from the stack with no layer, so the calculation doesn't show which way it moves a threshold.", "threshold_shift_of_all_cells_V": {"mean": -0.254, "standard_error": 0.078, "cells": 127, "mean_from_the_stack_with_no_layer": 0.014}, "r2SCAN": {"vacuum_step_hafnia_less_silica_eV": -0.875, "slab_gap_eV": 4.325, "highest_filled_state_shares": {"Si": 0.0, "O": 0.95, "Hf": 0.05, "Tb": 0.0, "Sc": 0.0}, "lowest_empty_state_shares": {"Si": 0.0, "O": 0.39, "Hf": 0.6, "Tb": 0.0, "Sc": 0.0}, "threshold_shift_V": -0.752, "largest_force_left_eV_per_angstrom": 1.05, "dopants": {"Sc": {"effective_coordination_number": 3.8, "oxygen_bond_angstrom": 2.003, "share_of_its_oxygens_on_Si": 0.67, "share_of_its_oxygens_on_Hf": 0.33}, "Tb": {"effective_coordination_number": 6.04, "oxygen_bond_angstrom": 2.313, "share_of_its_oxygens_on_Si": 0.33, "share_of_its_oxygens_on_Hf": 0.79}}, "Si_O_Si_bridges": 40, "oxygens_on_one_Si": 16, "O_O_bonds": 0}, "structure_from_the_learned_potentials": {"cell_angstrom": [10.5, 10.5, 29.0], "elements": "Si Si O O Si O O Si O Si Si Si O O O O Si Si O O O O Si O O O O O Si O Si O O O O O Si O Si O Si O O O O O O O O O Si O Si Si Si Si O Si O O O O O Si Si O O O O O O Si O O O O O O Hf O O O O O Hf O O Hf O Hf O O Hf O O O Hf Hf O Hf Hf O O Hf O O O O Hf Hf O Hf Hf Hf O O O O Hf O O O O O O O Hf O Hf Hf O O Hf O O O O Hf Hf Hf O Hf O O Tb O O Sc Tb O O O O Tb O O O Sc O Tb Tb O Tb O", "tags": "10011110111001011101001010100101101010011100011111101000111000010011101011221221211222222111112112122221121222212121111222111111212221212121112211111111111111111111", "positions_angstrom": [[7.458, 0.766, 14.384], [10.06, 7.42, 6.223], [2.42, 7.739, 7.362], [3.764, 8.119, 9.71], [8.784, 0.954, 12.01], [0.57, 3.52, 9.313], [8.905, 4.876, 10.016], [6.4, 3.985, 6.77], [5.088, 1.395, 10.768], [0.595, 1.124, 17.286], [3.176, 2.665, 17.067], [7.18, 6.887, 5.917], [9.618, 8.591, 7.275], [2.551, 2.284, 11.86], [2.889, 2.609, 8.286], [9.786, 7.697, 11.216], [1.324, 1.131, 11.928], [7.466, 4.371, 9.588], [6.654, 5.325, 5.827], [0.361, 4.687, 11.701], [2.307, 5.9, 5.566], [6.117, 7.909, 5.186], [4.916, 4.951, 11.069], [0.992, 3.598, 6.76], [4.066, 4.251, 9.918], [8.722, 7.001, 5.357], [0.647, 6.21, 9.599], [6.251, 1.048, 8.334], [8.091, 9.01, 7.64], [4.742, 3.725, 12.21], [3.432, 8.661, 8.212], [1.684, 0.354, 10.563], [7.342, 9.806, 17.949], [0.709, 1.144, 8.207], [6.365, 5.273, 10.422], [4.889, 4.062, 7.339], [0.022, 4.806, 10.139], [2.571, 5.163, 8.04], [4.986, 8.916, 5.811], [0.748, 8.922, 9.314], [1.408, 10.397, 9.045], [9.088, 9.945, 12.523], [0.806, 8.001, 5.319], [0.138, 6.085, 6.984], [6.625, 2.439, 6.189], [4.942, 7.604, 15.174], [7.706, 0.615, 10.768], [4.929, 10.324, 16.317], [10.243, 1.666, 11.762], [7.104, 2.891, 10.091], [3.468, 7.733, 11.254], [2.778, 10.134, 8.205], [0.611, 7.65, 10.351], [1.266, 2.675, 8.095], [3.678, 4.028, 8.406], [6.469, 0.862, 6.709], [4.22, 6.296, 11.64], [4.215, 2.091, 11.956], [4.332, 1.532, 13.458], [7.447, 4.266, 7.969], [7.717, 10.283, 6.653], [4.834, 8.659, 7.418], [3.55, 8.438, 5.125], [6.52, 1.411, 9.916], [1.484, 5.181, 6.814], [7.299, 7.582, 7.403], [1.2, 6.693, 17.628], [7.917, 9.223, 9.196], [4.762, 2.579, 17.406], [5.354, 0.035, 5.784], [6.91, 7.687, 12.226], [2.321, 7.546, 5.747], [7.112, 6.728, 17.605], [1.023, 0.133, 16.075], [3.681, 4.451, 23.824], [6.126, 7.945, 23.872], [8.067, 0.892, 20.186], [6.446, 6.193, 22.06], [7.562, 0.945, 22.34], [6.804, 1.779, 15.494], [3.725, 6.19, 21.863], [1.938, 8.44, 15.416], [4.894, 8.084, 19.565], [8.979, 9.693, 21.863], [7.563, 4.444, 22.346], [8.933, 7.946, 23.82], [3.68, 0.946, 23.815], [2.314, 7.942, 22.341], [6.121, 0.941, 23.865], [0.249, 5.021, 13.618], [10.233, 2.418, 16.99], [9.39, 5.741, 18.788], [8.72, 9.625, 19.411], [2.328, 7.674, 20.194], [8.927, 0.947, 23.816], [6.566, 9.99, 14.017], [0.968, 8.79, 17.377], [10.227, 6.193, 23.449], [4.149, 6.453, 17.592], [2.314, 4.444, 22.346], [4.979, 9.691, 23.443], [6.444, 2.695, 22.057], [1.199, 9.694, 22.062], [6.109, 0.962, 17.496], [5.073, 0.369, 19.082], [6.125, 4.44, 23.875], [2.136, 4.968, 14.243], [8.973, 2.698, 21.863], [4.976, 6.192, 23.451], [2.311, 0.945, 22.344], [3.724, 2.701, 21.865], [0.64, 6.485, 19.548], [7.566, 7.943, 22.345], [8.702, 2.697, 19.625], [1.195, 6.193, 22.054], [2.118, 1.59, 17.85], [5.639, 5.283, 19.377], [2.833, 9.272, 17.979], [8.64, 2.788, 15.879], [8.931, 4.451, 23.821], [3.727, 9.691, 21.859], [1.194, 2.694, 22.054], [2.446, 0.945, 20.276], [7.731, 8.023, 20.209], [2.228, 4.831, 20.203], [7.776, 4.297, 20.273], [2.017, 2.851, 19.633], [9.717, 8.478, 16.388], [10.226, 9.693, 23.45], [3.962, 6.337, 19.625], [0.876, 7.941, 23.871], [0.87, 0.945, 23.873], [4.976, 2.694, 23.45], [10.4, 0.097, 18.34], [0.874, 4.441, 23.871], [7.611, 2.461, 17.912], [3.683, 7.944, 23.814], [3.621, 9.779, 19.715], [10.225, 2.694, 23.448], [7.507, 6.172, 19.52], [10.344, 8.278, 19.254], [5.651, 8.368, 13.469], [6.45, 9.692, 22.052], [8.973, 6.195, 21.863], [10.329, 9.312, 14.42], [8.916, 0.537, 15.073], [2.67, 3.928, 17.912], [3.637, 3.596, 14.17], [9.162, 6.386, 16.551], [10.026, 6.615, 14.471], [2.872, 2.293, 15.534], [1.871, 7.638, 11.419], [4.045, 8.768, 12.368], [3.0, 6.474, 15.744], [0.136, 2.94, 19.521], [4.522, 4.708, 15.411], [7.84, 4.573, 16.191], [8.158, 8.71, 11.074], [7.806, 1.717, 13.072], [5.805, 4.687, 17.127], [5.472, 8.349, 17.328], [9.801, 3.587, 14.488], [3.09, 0.054, 14.953], [1.459, 0.242, 13.281]]}, "structure_after_r2SCAN": {"cell_angstrom": [10.5, 10.5, 29.0], "elements": "Si Si O O Si O O Si O Si Si Si O O O O Si Si O O O O Si O O O O O Si O Si O O O O O Si O Si O Si O O O O O O O O O Si O Si Si Si Si O Si O O O O O Si Si O O O O O O Si O O O O O O Hf O O O O O Hf O O Hf O Hf O O Hf O O O Hf Hf O Hf Hf O O Hf O O O O Hf Hf O Hf Hf Hf O O O O Hf O O O O O O O Hf O Hf Hf O O Hf O O O O Hf Hf Hf O Hf O O Tb O O Sc Tb O O O O Tb O O O Sc O Tb Tb O Tb O", "tags": "10011110111001011101001010100101101010011100011111101000111000010011101011221221211222222111112112122221121222212121111222111111212221212121112211111111111111111111", "positions_angstrom": [[7.71, 1.778, 14.26], [10.06, 7.42, 6.223], [2.42, 7.739, 7.362], [3.709, 7.982, 9.648], [8.93, 1.36, 11.786], [0.634, 3.581, 9.311], [8.94, 4.771, 10.109], [6.4, 3.985, 6.77], [5.169, 1.405, 10.761], [0.695, 2.514, 16.963], [3.318, 4.07, 16.495], [7.18, 6.887, 5.917], [9.618, 8.591, 7.275], [2.762, 2.522, 11.69], [2.889, 2.609, 8.286], [9.791, 7.678, 11.334], [1.454, 1.48, 11.798], [7.48, 4.464, 9.579], [6.654, 5.325, 5.827], [0.574, 4.928, 11.699], [2.307, 5.9, 5.566], [6.117, 7.909, 5.186], [5.015, 5.012, 11.005], [0.992, 3.598, 6.76], [4.152, 4.296, 9.88], [8.722, 7.001, 5.357], [0.477, 6.3, 9.5], [6.251, 1.048, 8.334], [8.091, 9.01, 7.64], [4.908, 3.826, 12.2], [3.432, 8.661, 8.212], [1.77, 0.514, 10.534], [7.483, 11.255, 17.692], [0.709, 1.144, 8.207], [6.432, 5.48, 10.379], [4.889, 4.062, 7.339], [0.074, 4.841, 10.184], [2.571, 5.163, 8.04], [4.986, 8.916, 5.811], [0.68, 9.041, 9.434], [1.438, 10.454, 9.082], [9.274, 10.394, 12.376], [0.806, 8.001, 5.319], [0.138, 6.085, 6.984], [6.625, 2.439, 6.189], [4.651, 9.218, 14.922], [7.912, 0.876, 10.537], [5.096, 11.746, 16.254], [10.399, 2.046, 11.534], [6.871, 3.07, 10.059], [3.433, 7.752, 11.216], [2.778, 10.134, 8.205], [0.552, 7.683, 10.315], [1.266, 2.675, 8.095], [3.678, 4.028, 8.406], [6.469, 0.862, 6.709], [4.152, 6.264, 11.662], [4.349, 2.206, 11.949], [4.532, 1.23, 13.223], [7.447, 4.266, 7.969], [7.717, 10.283, 6.653], [4.834, 8.659, 7.418], [3.55, 8.438, 5.125], [6.54, 1.523, 9.859], [1.484, 5.181, 6.814], [7.299, 7.582, 7.403], [1.461, 8.055, 17.626], [7.949, 9.21, 9.208], [4.859, 3.994, 17.03], [5.354, 0.035, 5.784], [6.677, 8.722, 12.226], [2.321, 7.546, 5.747], [7.263, 8.079, 17.255], [1.068, 1.369, 15.9], [3.925, 5.943, 23.452], [6.371, 9.437, 23.5], [8.258, 2.381, 19.844], [6.69, 7.686, 21.688], [7.807, 2.438, 21.968], [7.014, 2.994, 15.112], [3.97, 7.682, 21.492], [1.875, 9.584, 15.449], [5.074, 9.601, 19.096], [9.224, 11.185, 21.491], [7.808, 5.937, 21.974], [9.178, 9.438, 23.449], [3.924, 2.438, 23.443], [2.559, 9.435, 21.97], [6.366, 2.433, 23.493], [0.22, 6.468, 13.088], [10.377, 3.815, 16.555], [9.539, 7.206, 18.513], [8.9, 11.081, 19.119], [2.553, 9.207, 19.877], [9.172, 2.44, 23.444], [6.991, 10.839, 14.28], [1.076, 10.125, 17.345], [10.472, 7.685, 23.077], [4.355, 7.845, 17.235], [2.559, 5.937, 21.974], [5.224, 11.183, 23.072], [6.689, 4.188, 21.686], [1.444, 11.186, 21.69], [6.276, 2.392, 17.33], [5.283, 2.015, 18.98], [6.37, 5.932, 23.504], [2.011, 6.283, 13.981], [9.218, 4.191, 21.492], [5.221, 7.684, 23.08], [2.556, 2.437, 21.972], [3.969, 4.193, 21.493], [0.71, 7.884, 19.457], [7.81, 9.435, 21.973], [8.924, 4.167, 19.269], [1.44, 7.685, 21.683], [2.246, 3.065, 17.373], [5.743, 6.745, 19.089], [2.96, 10.863, 17.607], [8.697, 4.144, 15.534], [9.176, 5.943, 23.45], [3.972, 11.183, 21.487], [1.439, 4.186, 21.682], [2.633, 2.476, 19.877], [7.888, 9.467, 19.862], [2.478, 6.287, 19.799], [7.954, 5.745, 19.903], [2.238, 4.345, 19.14], [9.772, 9.723, 16.506], [10.471, 11.185, 23.079], [4.085, 7.867, 19.243], [1.121, 9.433, 23.5], [1.115, 2.437, 23.501], [5.221, 4.186, 23.078], [10.533, 1.609, 18.15], [1.119, 5.933, 23.5], [7.818, 3.861, 17.575], [3.928, 9.436, 23.442], [3.833, 11.298, 19.348], [10.47, 4.186, 23.076], [7.602, 7.62, 19.185], [10.544, 9.717, 19.205], [5.461, 9.792, 13.24], [6.695, 11.184, 21.68], [9.218, 7.688, 21.491], [10.385, 10.352, 14.419], [9.226, 1.837, 14.838], [2.763, 5.412, 17.231], [3.537, 5.087, 13.682], [9.256, 7.591, 16.249], [10.151, 8.02, 14.266], [3.143, 3.532, 14.98], [1.815, 7.542, 11.378], [3.889, 8.95, 12.111], [2.829, 7.616, 15.692], [0.359, 4.481, 19.115], [4.491, 6.048, 14.992], [7.799, 5.88, 15.925], [8.244, 9.077, 11.137], [7.902, 2.258, 12.668], [5.799, 6.074, 16.802], [5.746, 9.713, 16.894], [9.63, 5.279, 14.177], [3.16, 0.97, 15.142], [1.57, 0.827, 13.245]]}, "notes_on_the_results": {"known_limit": "Where our DFT code holds a lanthanide's 4f shell in the core, it uses pslibrary's PAW files with an added f projector. That projector was set by agreement with VASP, so a repeat in VASP isn't wholly independent. "}, "run_times": ["melt and quench of 2 cells with the learned potential PET-MAD, 64 runs (164 atoms): 1,965 to 4,419 s each on 4 vCPUs (AMD EPYC, Intel Xeon).", "r²SCAN relaxation in our DFT code, 128 runs (164 atoms): 109 to 863 s each on 16 vCPUs (AMD EPYC, Intel Xeon).", "HSE06 single point in our DFT code, 4 runs (164 atoms): 542 to 845 s each on 16 vCPUs (AMD EPYC, Intel Xeon)."]}